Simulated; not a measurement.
{"series": "Ions by the loss of Cp from MCp2Me, in the gas", "what_changes": "the central atom, M", "about": "These values are gathered from the members' own records, and the series may have further members that aren't given here. A pair of members is compared in the methods that have both. The methods disagree on it if two put it in opposite orders, each by more than any stated margin, and it's otherwise too close to tell if one is within that margin. Signs are counted likewise. A percentage is null where the mean size is within the margin. Agreement between methods doesn't show that they're right.", "quantities": [{"quantity": "the threshold at 0 K of dissociative attachment, with the electron on what is lost, in eV", "methods_and_checks": ["A threshold is the least energy that an electron has to bring for the parts at rest, with no barrier or resonance calculated, and a negative one means that the step gives out energy. Single points in PySCF, in a triple-zeta basis with diffuse functions (quadruple zeta for CCSD(T)), on ωB97X-D3(BJ) structures, with a shared spin–orbit shift and, unless the value is vertical, zero-point energy. A member may never have been made. Each ion has the lowest form that any start reached. Other isomers weren't searched for, and may lie lower. Thresholds of attachment aren't checked against measurements."], "members": [{"member": "e⁻ + TiCp2Me → TiCpMe + Cp⁻", "ωB97M-V": 2.12, "PBE0-D3(BJ)": 2.15, "r²SCAN-D4": 2.25, "B2GP-PLYP-D3(BJ)": 2.28}, {"member": "e⁻ + ZrCp2Me → ZrCpMe + Cp⁻", "ωB97M-V": 2.99, "PBE0-D3(BJ)": 2.86, "r²SCAN-D4": 2.78, "B2GP-PLYP-D3(BJ)": 3.04}, {"member": "e⁻ + HfCp2Me → HfCpMe + Cp⁻", "note": "In ωB97M-V, HfCpMe is a mixture of spins (⟨S²⟩ is 0.41, against 0.00 for a pure singlet), and no energy is corrected for that.", "ωB97M-V": 2.89, "PBE0-D3(BJ)": 2.94, "r²SCAN-D4": 2.96, "B2GP-PLYP-D3(BJ)": 3.06}, {"member": "e⁻ + MoCp2Me → MoCpMe + Cp⁻", "ωB97M-V": 2.41, "PBE0-D3(BJ)": 2.33, "r²SCAN-D4": 2.29, "B2GP-PLYP-D3(BJ)": 2.6}], "agreement": {"margin": 0.05, "all methods": {"on_each_member's_sign": {"agree": 4, "disagree": 0}, "on_each_pair's_order": {"agree": 4, "disagree": 1, "too_close_to_tell": 1}}, "PBE0-D3(BJ) against ωB97M-V": {"on_each_member's_sign": {"agree": 4, "disagree": 0}, "on_each_pair's_order": {"agree": 5, "disagree": 1}, "mean_difference": -0.0325, "mean_absolute_difference_as_percent_of_the_mean_size": 2.8, "mean_absolute_difference_in_changes_between_members_as_percent_of_their_mean_size": 21.0}, "r²SCAN-D4 against ωB97M-V": {"on_each_member's_sign": {"agree": 4, "disagree": 0}, "on_each_pair's_order": {"agree": 4, "disagree": 1, "too_close_to_tell": 1}, "mean_difference": -0.0325, "mean_absolute_difference_as_percent_of_the_mean_size": 5.1, "mean_absolute_difference_in_changes_between_members_as_percent_of_their_mean_size": 39.2}, "B2GP-PLYP-D3(BJ) against ωB97M-V": {"on_each_member's_sign": {"agree": 4, "disagree": 0}, "on_each_pair's_order": {"agree": 5, "disagree": 0, "too_close_to_tell": 1}, "mean_difference": 0.142, "mean_absolute_difference_as_percent_of_the_mean_size": 5.5, "mean_absolute_difference_in_changes_between_members_as_percent_of_their_mean_size": 13.9}}}, {"quantity": "the threshold at 0 K of dissociative ionisation, in eV", "methods_and_checks": ["A threshold is the least energy that an electron has to bring for the parts at rest, with no barrier or resonance calculated, and a negative one means that the step gives out energy. Single points in PySCF, in a triple-zeta basis with diffuse functions (quadruple zeta for CCSD(T)), on ωB97X-D3(BJ) structures, with a shared spin–orbit shift and, unless the value is vertical, zero-point energy. A member may never have been made. Each ion has the lowest form that any start reached. Other isomers weren't searched for, and may lie lower. The check that follows covers only the members that are marked as within it. On 16 measured thresholds of dissociative ionisation (of halomethanes, three hydrides and three carbonyls), ωB97M-V is off by a mean of 0.25 eV (2.1%), which passes the limit of 3% that was set beforehand, as do its trends."], "members": [{"member": "e⁻ + TiCp2Me → TiCpMe⁺ + Cp + 2 e⁻", "ωB97M-V": 10.11, "PBE0-D3(BJ)": 10.03, "r²SCAN-D4": 10.05, "B2GP-PLYP-D3(BJ)": 10.32}, {"member": "e⁻ + ZrCp2Me → ZrCpMe⁺ + Cp + 2 e⁻", "ωB97M-V": 10.49, "PBE0-D3(BJ)": 10.33, "r²SCAN-D4": 10.24, "B2GP-PLYP-D3(BJ)": 10.64}, {"member": "e⁻ + HfCp2Me → HfCpMe⁺ + Cp + 2 e⁻", "ωB97M-V": 10.77, "PBE0-D3(BJ)": 10.59, "r²SCAN-D4": 10.56, "B2GP-PLYP-D3(BJ)": 10.87}, {"member": "e⁻ + MoCp2Me → MoCpMe⁺ + Cp + 2 e⁻", "ωB97M-V": 10.35, "PBE0-D3(BJ)": 10.12, "r²SCAN-D4": 10.04, "B2GP-PLYP-D3(BJ)": 10.62}], "agreement": {"margin": 0.05, "all methods": {"on_each_member's_sign": {"agree": 4, "disagree": 0}, "on_each_pair's_order": {"agree": 4, "disagree": 0, "too_close_to_tell": 2}}, "PBE0-D3(BJ) against ωB97M-V": {"on_each_member's_sign": {"agree": 4, "disagree": 0}, "on_each_pair's_order": {"agree": 6, "disagree": 0}, "mean_difference": -0.163, "mean_absolute_difference_as_percent_of_the_mean_size": 1.6, "mean_absolute_difference_in_changes_between_members_as_percent_of_their_mean_size": 22.2}, "r²SCAN-D4 against ωB97M-V": {"on_each_member's_sign": {"agree": 4, "disagree": 0}, "on_each_pair's_order": {"agree": 5, "disagree": 0, "too_close_to_tell": 1}, "mean_difference": -0.207, "mean_absolute_difference_as_percent_of_the_mean_size": 2.0, "mean_absolute_difference_in_changes_between_members_as_percent_of_their_mean_size": 37.3}, "B2GP-PLYP-D3(BJ) against ωB97M-V": {"on_each_member's_sign": {"agree": 4, "disagree": 0}, "on_each_pair's_order": {"agree": 5, "disagree": 0, "too_close_to_tell": 1}, "mean_difference": 0.183, "mean_absolute_difference_as_percent_of_the_mean_size": 1.7, "mean_absolute_difference_in_changes_between_members_as_percent_of_their_mean_size": 26.9}}}, {"quantity": "the threshold at 0 K of dissociative attachment, with the electron on what remains, in eV", "methods_and_checks": ["A threshold is the least energy that an electron has to bring for the parts at rest, with no barrier or resonance calculated, and a negative one means that the step gives out energy. Single points in PySCF, in a triple-zeta basis with diffuse functions (quadruple zeta for CCSD(T)), on ωB97X-D3(BJ) structures, with a shared spin–orbit shift and, unless the value is vertical, zero-point energy. A member may never have been made. Each ion has the lowest form that any start reached. Other isomers weren't searched for, and may lie lower. Thresholds of attachment aren't checked against measurements."], "members": [{"member": "e⁻ + TiCp2Me → TiCpMe⁻ + Cp", "note": "The doublet of TiCpMe⁻ lies too close to its quartet to be sure of its spin.", "ωB97M-V": 3.77, "PBE0-D3(BJ)": 3.55, "r²SCAN-D4": 3.48, "B2GP-PLYP-D3(BJ)": 3.91}, {"member": "e⁻ + ZrCp2Me → ZrCpMe⁻ + Cp", "note": "The methods disagree on the spin of ZrCpMe⁻: the doublet is lower in ωB97M-V, by up to 0.14 eV. The relaxed ZrCpMe⁻ is taken as the quartet in every method.", "ωB97M-V": 4.39, "PBE0-D3(BJ)": 4.05, "r²SCAN-D4": 3.87, "B2GP-PLYP-D3(BJ)": 4.48}, {"member": "e⁻ + HfCp2Me → HfCpMe⁻ + Cp", "note": "In the reference determinant of B2GP-PLYP-D3(BJ), HfCpMe⁻ is a mixture of spins (⟨S²⟩ is 0.98, against 0.75 for a pure doublet), which makes B2GP-PLYP-D3(BJ) less sure.", "ωB97M-V": 4.33, "PBE0-D3(BJ)": 4.27, "r²SCAN-D4": 4.18, "B2GP-PLYP-D3(BJ)": 4.48}, {"member": "e⁻ + MoCp2Me → MoCpMe⁻ + Cp", "ωB97M-V": 3.68, "PBE0-D3(BJ)": 3.7, "r²SCAN-D4": 3.56, "B2GP-PLYP-D3(BJ)": 3.8}], "agreement": {"margin": 0.05, "all methods": {"on_each_member's_sign": {"agree": 4, "disagree": 0}, "on_each_pair's_order": {"agree": 4, "disagree": 2}}, "PBE0-D3(BJ) against ωB97M-V": {"on_each_member's_sign": {"agree": 4, "disagree": 0}, "on_each_pair's_order": {"agree": 4, "disagree": 2}, "mean_difference": -0.15, "mean_absolute_difference_as_percent_of_the_mean_size": 4.0, "mean_absolute_difference_in_changes_between_members_as_percent_of_their_mean_size": 46.1}, "r²SCAN-D4 against ωB97M-V": {"on_each_member's_sign": {"agree": 4, "disagree": 0}, "on_each_pair's_order": {"agree": 4, "disagree": 2}, "mean_difference": -0.27, "mean_absolute_difference_as_percent_of_the_mean_size": 6.7, "mean_absolute_difference_in_changes_between_members_as_percent_of_their_mean_size": 49.8}, "B2GP-PLYP-D3(BJ) against ωB97M-V": {"on_each_member's_sign": {"agree": 4, "disagree": 0}, "on_each_pair's_order": {"agree": 5, "disagree": 0, "too_close_to_tell": 1}, "mean_difference": 0.125, "mean_absolute_difference_as_percent_of_the_mean_size": 3.1, "mean_absolute_difference_in_changes_between_members_as_percent_of_their_mean_size": 7.4}}}]}